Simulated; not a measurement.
{"material": "amorphous Sn₁₀Te₇₀Se₂₀", "family": "selector and phase-change alloys", "design": {"base": "Te", "second": "Sn", "second_percent": 10, "third": "Se", "third_percent": 20, "fourth": null, "fourth_percent": 0}, "nominal_atomic_percent": {"Se": 20.0, "Sn": 10.0, "Te": 70.0}, "method": "One cell of this glass, which learned potentials quenched from the melt and DFT then relaxed. One cell's values scatter about the glass's. The melts were cooled under a load, which was chosen to bring six trial glasses near their measured densities. So fast a quench leaves more disorder than a real glass has, and the composition may really crystallise or unmix. VASP then calculated the cells in r²SCAN+rVV10 at one k-point, without spin. A cell counts as relaxed if no force is over 0.15 eV/Å. A learned potential proposes how the ions follow a strain or a field, and directions in which it slides are pinned. That can leave one cell's modulus a fifth too high. The moduli are Voigt's averages, an upper bound. Neighbours are counted within 0.4 Å of the sum of their covalent radii but not across four-membered rings, and their means are over the atoms. The mean bond length averages each kind of bond's median. The formation energy is from the elements' crystals and molecules, whose runs had their own cutoff and k-meshes, with no correction. The electrons' responses are plain r²SCAN's. The spectrum is of independent electrons on a finer mesh, with the empty bands raised by HSE06's shift. Tauc's line is fitted where α is 100,000 to 400,000 per cm. The index is at 1550 nm, from that spectrum alone. The index leaves out the defects' absorption, below the Tauc gap or under 0.25 eV in r²SCAN. A nearly gapless cell's index can be a fifth from the others'.", "check_against_measurements": {"summary": "Against measurements on chalcogenide films and glasses, this method's mean error, and its root-mean-square error in a change, were: density 3% low and 4% (32 cases, and 1 with no value); Young's modulus 14% low and 20% (32 cases); index 7% high and 11% (18 cases); dielectric constant κ 4% high and 24% (8 cases, and 2 with no value); Tauc gap 22% low and 29% (27 cases). Over amorphous materials of all sorts, they were 1% high and 2% for 50 bond lengths, and 1% high and 13% for 53 coordination numbers. Between like materials the Tauc gap did no better than predicting no change. There were too few cases to judge dielectric constant κ. No formation energy or thermal conductivity was compared.", "properties": {"density": {"bar": "met", "least_change_taken_as_resolved": "10%"}, "Young's modulus": {"bar": "missed, with an error in a change of 20%, against a bar of 13% and 44% for predicting no change", "least_change_taken_as_resolved": "22%"}, "refractive index": {"bar": "missed, with an error in a change of 11%, against a bar of 3.5% and 22% for predicting no change", "least_change_taken_as_resolved": "13%"}, "mean bond length": {"bar": "missed, with an error in a change of 2.7% among films, against a bar of 2% and 22% for predicting no change", "least_change_taken_as_resolved": "4%"}, "mean coordination number": {"bar": "missed, with an error in a change of 13% (15% among films), against a bar of 10% and 69% for predicting no change", "least_change_taken_as_resolved": "17%"}}, "failed": {"Tauc gap, between like materials": "an error in a change of 29%, against a bar of 9% and 24% for predicting no change"}}, "atoms_in_the_cell": {"Se": 20, "Sn": 10, "Te": 70}, "density_g_per_cm3": 5.63, "youngs_modulus_gpa": 20.871, "mean_coordination": 2.58, "mean_bond_length_angstrom": 2.807, "formation_energy_ev_per_atom": 0.025, "bulk_modulus_gpa": 15.716, "shear_modulus_gpa": 8.161, "failures": [], "structure_from_the_learned_potential": {"cubic_cell_side_angstrom": 15.01, "positions_angstrom": {"Se": [[11.769, 0.258, 9.748], [1.434, 14.758, 0.014], [2.711, 13.144, 5.768], [3.465, 9.468, 6.597], [0.17, 9.609, 9.312], [7.091, 0.202, 2.47], [3.846, 2.182, 6.983], [2.981, 12.02, 9.477], [14.557, 13.181, 7.251], [0.529, 1.515, 5.345], [14.983, 3.073, 13.312], [11.974, 14.753, 5.768], [12.446, 5.877, 12.76], [3.255, 6.158, 2.481], [14.329, 5.46, 6.996], [1.267, 3.187, 1.642], [6.028, 3.981, 4.013], [4.795, 14.662, 8.45], [0.901, 3.393, 9.252], [13.411, 0.008, 2.219]], "Sn": [[1.881, 0.227, 7.5], [6.006, 1.609, 5.341], [14.27, 4.518, 11.075], [3.84, 3.446, 2.588], [13.197, 4.643, 0.003], [2.424, 2.162, 14.154], [2.331, 5.887, 14.776], [1.359, 11.196, 7.428], [0.944, 0.694, 2.6], [12.314, 12.874, 8.532]], "Te": [[4.546, 5.845, 6.175], [9.659, 14.916, 2.204], [11.72, 9.443, 10.676], [3.197, 6.962, 8.345], [11.005, 4.34, 8.822], [5.348, 7.258, 1.304], [3.977, 14.313, 0.218], [11.93, 11.642, 14.933], [7.785, 7.426, 9.104], [12.66, 6.275, 5.133], [7.645, 7.105, 14.192], [3.263, 8.713, 14.849], [11.986, 1.866, 1.194], [7.374, 3.607, 7.43], [2.44, 9.739, 10.594], [12.202, 9.996, 3.232], [5.846, 2.125, 11.038], [3.048, 4.593, 9.954], [14.658, 11.252, 0.852], [5.557, 10.792, 14.194], [12.141, 3.687, 3.516], [9.375, 3.333, 14.265], [2.548, 4.0, 5.603], [3.739, 13.315, 12.594], [8.281, 0.896, 11.155], [6.797, 12.619, 11.047], [14.8, 7.011, 0.799], [14.874, 0.045, 10.762], [6.343, 8.886, 4.016], [9.758, 0.776, 4.953], [14.213, 8.115, 13.088], [0.327, 5.88, 3.611], [1.343, 6.566, 11.709], [8.797, 0.639, 13.932], [13.144, 6.453, 9.025], [14.616, 9.784, 5.53], [9.352, 8.925, 12.772], [6.566, 4.938, 10.415], [11.342, 10.26, 7.541], [1.001, 12.78, 3.856], [1.025, 10.468, 13.506], [13.302, 1.841, 6.536], [5.336, 3.305, 0.098], [8.654, 13.419, 7.43], [10.292, 6.857, 6.821], [1.456, 8.488, 4.013], [11.159, 5.791, 1.991], [11.818, 13.193, 12.608], [8.824, 11.488, 9.467], [8.628, 7.45, 3.074], [7.498, 9.464, 6.5], [5.774, 9.988, 11.522], [8.52, 5.286, 5.356], [9.43, 1.869, 8.085], [5.985, 13.468, 6.596], [10.387, 9.028, 1.254], [9.8, 6.889, 10.913], [8.047, 12.188, 14.25], [2.488, 11.109, 2.254], [8.234, 11.37, 1.921], [5.541, 6.57, 12.465], [5.336, 10.472, 8.0], [7.736, 3.677, 1.517], [13.572, 11.595, 10.912], [6.123, 12.808, 2.937], [11.854, 2.736, 10.986], [10.565, 11.36, 4.987], [13.565, 0.576, 13.171], [3.884, 0.629, 3.29], [2.575, 0.544, 11.351]]}}, "structure_relaxed_by_dft": {"cubic_cell_side_angstrom": 15.111, "positions_angstrom": {"Se": [[11.04, 14.2, 9.415], [1.69, 14.907, 0.065], [2.665, 13.109, 5.716], [3.329, 9.511, 6.486], [0.13, 9.621, 9.386], [7.449, 0.086, 2.488], [3.917, 2.092, 7.11], [2.934, 12.006, 9.441], [14.545, 13.291, 7.296], [0.572, 1.507, 5.33], [0.012, 3.09, 13.241], [12.106, 0.187, 5.852], [12.676, 5.938, 12.873], [3.208, 6.288, 2.829], [14.32, 5.748, 6.699], [1.4, 3.251, 1.649], [6.067, 3.728, 4.39], [4.922, 14.624, 8.544], [0.935, 3.761, 9.211], [13.805, 0.267, 1.55]], "Sn": [[2.245, 15.103, 7.69], [5.925, 1.227, 5.376], [14.384, 4.756, 11.037], [3.788, 3.559, 2.946], [13.532, 4.415, 14.964], [2.476, 2.316, 14.297], [2.442, 6.093, 0.11], [1.287, 11.262, 7.394], [1.048, 0.766, 2.65], [12.655, 12.374, 8.675]], "Te": [[4.706, 5.779, 6.392], [9.996, 14.974, 2.825], [11.658, 9.005, 10.751], [3.279, 7.191, 8.323], [11.234, 4.635, 8.786], [5.59, 7.094, 2.098], [4.287, 14.688, 14.981], [12.253, 12.198, 0.058], [7.838, 7.677, 9.186], [12.492, 6.606, 5.055], [7.593, 6.963, 14.549], [3.17, 8.993, 0.064], [11.823, 1.915, 1.273], [7.433, 3.693, 7.65], [2.467, 9.713, 10.653], [12.47, 10.605, 3.18], [5.834, 2.304, 11.033], [3.045, 4.837, 10.071], [15.014, 11.441, 1.04], [5.692, 10.701, 14.348], [12.015, 3.958, 3.579], [9.159, 3.028, 14.685], [2.622, 3.97, 5.826], [3.851, 13.538, 12.491], [8.162, 0.896, 11.465], [6.65, 12.3, 10.883], [14.832, 6.829, 0.99], [15.06, 0.042, 10.647], [5.637, 9.565, 3.595], [9.793, 1.163, 5.438], [14.219, 8.097, 13.278], [0.212, 5.808, 3.737], [1.376, 6.744, 11.951], [8.094, 0.462, 14.191], [13.237, 6.751, 8.971], [14.599, 9.928, 5.515], [9.279, 8.673, 13.105], [6.61, 5.049, 10.595], [11.276, 10.251, 7.417], [0.827, 13.05, 3.799], [1.217, 10.475, 13.751], [13.454, 2.411, 6.144], [5.528, 4.067, 0.596], [8.864, 13.533, 8.035], [10.21, 7.088, 6.791], [1.276, 8.499, 4.044], [10.944, 5.524, 1.41], [11.883, 13.148, 12.567], [8.53, 10.995, 9.173], [9.479, 7.596, 2.481], [7.147, 9.43, 5.9], [5.673, 9.786, 11.71], [8.47, 5.299, 5.552], [9.552, 2.061, 8.338], [5.916, 13.204, 6.724], [11.061, 9.506, 0.917], [9.776, 6.828, 10.965], [8.129, 12.126, 14.076], [2.482, 11.217, 2.45], [8.582, 11.416, 1.647], [5.47, 6.501, 12.779], [5.298, 10.489, 7.812], [7.784, 3.372, 2.016], [13.795, 11.363, 11.055], [6.499, 12.75, 2.969], [12.308, 2.834, 10.617], [10.65, 11.675, 5.049], [13.594, 0.336, 12.948], [4.005, 0.659, 3.177], [2.588, 0.643, 11.308]]}}, "run_times": ["melt and quench on a learned NEP in LAMMPS, and an anneal on PET-MAD-S 1.6, 6 runs (100 atoms): 860 to 956 s each on 4 vCPUs (AMD EPYC).", "r²SCAN+rVV10 relaxation in VASP, 6 runs (100 atoms): 1,383 to 3,177 s each on 16 vCPUs (AMD EPYC, Intel Xeon).", "r²SCAN response to a field in VASP, with no result, 2 runs: 87 to 9,646 s each on 16 vCPUs (AMD EPYC, Intel Xeon).", "r²SCAN+rVV10 elastic constants in VASP, 6 runs (100 atoms): 989 to 2,706 s each on 16 vCPUs (AMD EPYC, Intel Xeon).", "HSE06 levels in VASP, 4 runs (100 atoms): 218 to 269 s each on 16 vCPUs (AMD EPYC).", "r²SCAN optical spectrum in VASP, 4 runs (100 atoms): 493 to 1,011 s each on 16 vCPUs (AMD EPYC, Intel Xeon).", "r²SCAN response to a field in VASP, 2 runs (100 atoms): 4,879 to 8,504 s each on 16 vCPUs (AMD EPYC).", "r²SCAN+rVV10 force constants in VASP (100 atoms): 786 s on 16 vCPUs (Intel Xeon)."]}